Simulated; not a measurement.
{"formula": "RbMnP", "space_group": "P4/nmm", "property": "magnetocrystalline anisotropy and orbital moments", "method": {"name": "r²SCAN with spin–orbit coupling, in the projected form, by second variation", "program": "dft", "known_error": "On insulators with first-row d³ or high-spin d⁵ ions in our tests, it missed the measured anisotropy by up to 0.35 meV per magnetic atom. On eight of those in the DFT code, second variation missed by up to 0.13 meV, which was half of that crystal's measured value, and gave the wrong sign for one with a tiny anisotropy. r²SCAN has no unique form for spins that can tilt. On 60 random magnets with small cells, in the DFT code but with older PAW data and coarser k-meshes, the spin–orbit part in its multicollinear form, which we trust less, differed from the projected form's by a median of 21%, and had the other sign for 6. In the projected form, second variation came within 10% of self-consistent runs for 56 of the 58 of those that had both."}, "notes": ["In the calculated order, spins are opposed in all of the Mn–Mn pairs at 2.99 Å and in none at 4.23 Å. The real crystal's pattern can be another.", "The anisotropy is for 0 K, and includes the dipolar energy. We haven't tested the orbital moments against measurements.", "The remaining notes are on the crystal's structure and ground state.", "Without a U, the gap in r²SCAN+rVV10 of a compound with moments on an open d shell can be several times too narrow.", "r²SCAN+rVV10 can choose the wrong magnetic order, or give one to a crystal that really has none."], "caution": "Some of these results are doubtful; see the notes after them.", "values": {"anisotropy_constant_MJ_per_m3": 0.31, "anisotropy_energy_meV_per_magnetic_atom": 0.14, "easy_axis": "c", "direction_is_clear_of_the_known_error": false, "orbital_moments_μB": {"spins along c": {"Mn": 0.007}, "spins along a": {"Mn": 0.006}}}, "structure": {"origin_choice": 2, "cell": {"a": 4.233, "c": 8.051}, "sites": [["Rb", "2c", 0.25, 0.25, 0.3554], ["Mn", "2a", 0.75, 0.25, 0], ["P", "2c", 0.25, 0.25, 0.8357]], "relaxed_in": "r²SCAN+rVV10", "starting_structure": "a calculated one from the Materials Project"}, "ground_state": {"method": "r²SCAN+rVV10", "program": "dft", "energy_above_hull_meV_per_atom": 0, "magnetic_order": "antiferromagnetic"}, "notes_on_the_results": {"notes": ["Spin–orbit coupling is added to the collinear state by second variation. In r²SCAN the spin moments within atomic spheres are Mn ±3.92 μB. Without spin–orbit coupling, and on a rough k-mesh, the gap is about 1.2 eV.", "The easy axis comes out as c. Spins at right angles to it, along a, cost 0.139 meV per magnetic atom more, so K = 0.309 MJ/m³. In our tests on insulators semilocal functionals have missed by as much as this K, so which direction is easiest is in some doubt.", "In meV per magnetic atom, the energy along a less that along c is made of +0.072 from spin–orbit coupling in second variation and +0.067 from the dipolar fields between the atoms (without a sample's shape). Half the change in each element's spin–orbit energy is Rb +0.005, Mn +0.055, P +0.011. That splits what two elements cause together equally between them, and would add up to the first part if second order were exact.", "Orbital moments are means over a site's atoms, projected on orthogonalised (Löwdin) atomic orbitals, in second variation, and positive where parallel to the atom's spin.", "The dipolar part is summed over the spin density of the run without spin–orbit coupling. It leaves out each atom's field on itself, taking an atom to be all the points that lie nearest to it. With touching spheres as the atoms, it would be +0.071 meV per magnetic atom, in place of +0.067.", "In its projected form, r²SCAN sees the spin density only along the direction that is being tested, so a tilt of the spins away from that direction has no exchange field.", "The finest k-mesh has 288 points, with a smearing of 0.05 eV. The directions are compared by their free energies at that smearing. The PAW data and the cutoff, of 528 eV, are the defaults of the DFT code.", "The remaining notes are on the crystal's structure and ground state.", "The crystal's relaxation moved far from the starting structure.", "The crystal's strongest bonds, judged by their lengths, formed layers before its relaxation, and now form a three-dimensional network."]}, "run_times": {"this_property": ["r²SCAN single point (12 atoms, 36 k-points, spin-polarised): 21 s on 4 vCPUs (Intel Xeon).", "NumPy and SciPy, dipolar sum over the spin density: 10 s on 4 vCPUs (Intel Xeon).", "r²SCAN single point with force-theorem magnetic anisotropy, continued from the converged state, 2 runs (12 atoms, 36 k-points, spin-polarised): 91 s and 3.6 min (288-point k-mesh for the non-self-consistent bands) on 4 vCPUs (Intel Xeon).", "Together these used 22 vCPU-minutes."]}}